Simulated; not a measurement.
{"formula": "GaS", "space_group": "P6_3/mmc", "property": "shifts of the vibrations at Γ with pressure", "method": {"name": "harmonic modes at Γ, from force constants by displacements in r²SCAN+rVV10, in cells with 2% less and more volume, with the shape and atoms relaxed", "program": "The DFT code, with our own scripts for the modes and their slopes", "known_error": "In our tests on 14 insulators without moments, half of 62 measured slopes, all under 10 cm⁻¹ per GPa, were met within 0.4, and nine in ten within 1.1."}, "notes": ["A Grüneisen parameter is −d ln ν/d ln V, and a slope is that times the frequency over the bulk modulus, both at zero pressure and 0 K.", "Under 50 cm⁻¹ neither a Grüneisen parameter nor a slope counts as a value, since a small error in the forces can change them much.", "In our tests, two codes' Grüneisen parameters differed by up to 0.15 for lines above 170 cm⁻¹, and mostly by up to 0.4 for those from 90 to 150, and none under 90 was compared. For a line near 90 cm⁻¹ that pressure softens fast, they were −5.9 and −4.4.", "Polar modes are taken at their transverse frequencies.", "The remaining notes are on the crystal's structure and ground state.", "The gap in r²SCAN+rVV10 is typically 20 to 30% too narrow, by our tests."], "structure": {"cell": {"a": 3.581, "c": 15.507}, "sites": [["Ga", "4e", 0, 0, 0.1714], ["S", "4f", "1/3", "2/3", 0.1024]], "relaxed_in": "r²SCAN+rVV10", "starting_structure": "a calculated one from the Materials Project"}, "values": {"highest_mode_slope_cm-1_per_GPa": 5.1, "highest_mode_gruneisen_parameter": 0.38, "least_gruneisen_parameter_of_modes_from_50_cm-1": -0.2, "modes": [{"frequency_cm-1": 22, "symmetry": "E2g", "allowed_in": "Raman", "gruneisen_parameter": null, "slope_cm-1_per_GPa": null, "kinetic_energy_and_motion": "Ga 70%, S 30%"}, {"frequency_cm-1": 72, "symmetry": "E2u", "allowed_in": "neither Raman nor infrared", "gruneisen_parameter": -0.2, "slope_cm-1_per_GPa": -0.5, "kinetic_energy_and_motion": "Ga 71%, S 29%"}, {"frequency_cm-1": 74, "symmetry": "E1g", "allowed_in": "Raman", "gruneisen_parameter": 0.3, "slope_cm-1_per_GPa": 0.7, "kinetic_energy_and_motion": "Ga 72%, S 28%"}, {"frequency_cm-1": 189, "symmetry": "A1g", "allowed_in": "Raman", "gruneisen_parameter": 1.01, "slope_cm-1_per_GPa": 7.0, "kinetic_energy_and_motion": "S 52%, Ga 48%"}, {"frequency_cm-1": 294, "symmetry": "E1g", "allowed_in": "Raman", "gruneisen_parameter": 0.59, "slope_cm-1_per_GPa": 6.4, "kinetic_energy_and_motion": "S 72%, Ga 28%; stretches Ga–S"}, {"frequency_cm-1": 295, "symmetry": "E1u", "allowed_in": "infrared", "gruneisen_parameter": 0.45, "slope_cm-1_per_GPa": 4.8, "kinetic_energy_and_motion": "S 69%, Ga 31%; stretches Ga–S"}, {"frequency_cm-1": 298, "symmetry": "E2g", "allowed_in": "Raman", "gruneisen_parameter": 0.58, "slope_cm-1_per_GPa": 6.3, "kinetic_energy_and_motion": "S 70%, Ga 30%; stretches Ga–S"}, {"frequency_cm-1": 322, "symmetry": "A2u", "allowed_in": "infrared", "gruneisen_parameter": 0.14, "slope_cm-1_per_GPa": 1.6, "kinetic_energy_and_motion": "S 69%, Ga 31%"}, {"frequency_cm-1": 364, "symmetry": "B2u", "allowed_in": "neither Raman nor infrared", "gruneisen_parameter": 0.28, "slope_cm-1_per_GPa": 3.8, "kinetic_energy_and_motion": "Ga 54%, S 46%"}, {"frequency_cm-1": 366, "symmetry": "A1g", "allowed_in": "Raman", "gruneisen_parameter": 0.38, "slope_cm-1_per_GPa": 5.1, "kinetic_energy_and_motion": "Ga 52%, S 48%"}], "other_modes_as_cm-1_and_gruneisen_parameter": [[182, 0.44], [291, 0.45], [342, 0.42]], "bulk_modulus_GPa": 27, "percent_change_of_axes_for_1_percent_of_volume": {"a": 0.12, "c": 0.76}}, "measured": ["Measured: bulk modulus 37 GPa."], "ground_state": {"method": "r²SCAN+rVV10", "program": "dft", "energy_above_hull_meV_per_atom": 0, "magnetic_order": "none"}, "notes_on_the_results": {"notes": ["A separate calculation of its harmonic spectrum, by frozen waves, found no imaginary mode at its own wavevectors."]}, "run_times": {"this_property": ["r²SCAN+rVV10 relaxation in a fixed cell, 7 runs (8 atoms, 363 k-points): from 4 s (1 step) to 12 s (3 steps) on 16 vCPUs, summing to 50 s.", "r²SCAN+rVV10 finite-difference Γ-point phonons with their ground state, 3 runs (8 atoms, 128 k-points): 40 to 53 s each on 16 vCPUs, summing to 2.4 min.", "Together these used 51 vCPU-minutes."]}}